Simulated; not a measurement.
{"formula": "YAl3N4", "space_group": "Cm", "property": "point defect", "of": {"defect": "Mg on Al's site", "site": ["Al", "2a", 0.7509, 0, 0.4139]}, "method": {"name": "r²SCAN supercell at one k-point, searched from several starting structures in PBEsol, corrected for its size, and set against HSE06's band edges, with the energies of the states that are stable or nearly so from a larger supercell of 144 atoms", "program": "VASP 6.6.1, with our DFT code for the band edges and the permittivity, and pydefect 0.10.1 for the correction", "known_error": "Twenty-four acceptors' levels were 0.26 eV from measured ones on average, and mostly too deep; formation energies were 0.5 eV off for Schottky and Frenkel pairs, nearly all in halides, and a like calculation of neutral oxygen vacancies was 0.8 eV off; those tests had no larger supercell, with which 21 acceptors' error fell from 0.22 to 0.16 eV."}, "notes": ["The remaining notes are on the crystal's structure and ground state.", "The gap in r²SCAN is typically 20 to 30% too narrow, by our tests."], "caution": "Some of these results are doubtful; see the notes after them.", "values": {"host_band_gap_eV": 3.71, "stable_charges": [1, -1], "further_charges_may_be_stable": true, "transition_levels": [{"charges": "+1/-1", "above_valence_band_eV": 0.91, "below_conduction_band_eV": 2.8}], "formation_energy_with_fermi_level_at_valence_band_top_eV": {"+1": 0.15, "-1": 1.97}, "formation_energy_with_fermi_level_in_mid_gap_eV": 0.12, "growth_for_these_energies": {"favours_the_defect": "most", "chemical_potentials_from_elements_at_0_K_eV": {"Mg": -0.85, "Al": -2.23}, "in_equilibrium_with": ["the phases into which the crystal would decompose, in its place", "N₂ gas at 1000 K and 1 bar", "solid YN from the Materials Project", "solid Mg₃N₂ from the Materials Project"]}}, "structure": {"cell": {"a": 11.845, "b": 3.27, "c": 5.734, "beta": 118.32}, "sites": [["Y", "2a", 0, 0, 0], ["Al", "2a", 0.236, 0, 0.8851], ["Al", "2a", 0.4981, 0, 0.4855], ["Al", "2a", 0.7509, 0, 0.4139], ["N", "2a", 0.0531, 0, 0.6809], ["N", "2a", 0.3038, 0, 0.2897], ["N", "2a", 0.5733, 0, 0.2668], ["N", "2a", 0.7878, 0, 0.784]], "relaxed_in": "r²SCAN", "starting_structure": "an ordered model of a disordered alloy, made by putting other elements into a structure from the Materials Project or the Crystallography Open Database and relaxing it with the learned potential PET-OMat"}, "ground_state": {"method": "r²SCAN", "program": "our DFT code", "energy_above_hull_meV_per_atom": 276, "magnetic_order": "none"}, "notes_on_the_results": {"notes": ["Charges from +3 to −1 were calculated, in a supercell of 72 atoms whose images lie 9.8 Å apart. There, at one mean-value k-point, away from Γ, VASP relaxed 66 defect structures with PBEsol, and then, with r²SCAN, the best at each charge that the defect held. A relaxation stops, often at its first step in the second functional, once it is predicted to gain under 4 meV more in the first or 8 meV in the second, and that gain is counted. One that runs out of steps may have up to 50 meV left. The size correction (after Kumagai and Oba) uses a static permittivity of 9.6 to 11.5 by axis. Each of three sites of Al had its own search through the charges. The numbers here are for the site Al3, on which the defect costs least in r²SCAN, to within 0.05 eV, at a charge of +1.", "Aligned by the mean electrostatic potential, HSE06's valence-band top lies 0.68 eV below r²SCAN's, and its conduction-band bottom 0.03 eV above r²SCAN's, whose gap is 3.00 eV with the supercell's settings. Unless it is said below, a deep level stays put while those edges move, so its depth changes by that edge's shift.", "With r²SCAN, VASP also relaxed the states that are stable or nearly so in a larger supercell, of 144 atoms whose images lie 12.4 Å apart, and corrected them likewise. That changed their energies by +0.03 eV at +3, −0.06 eV at +2, −0.05 eV at +1, −0.01 eV at 0, −0.02 eV at 0 with the hole trapped and −0.02 eV at −1. The results include those changes, while the structures, the relaxation that follows a capture and any other state's energy are the first cell's. Counting from the valence-band top, the first cell alone gave (+3/+2) at 0.04 eV; (+2/+1) at 0.41 eV; (+1/−1) at 0.89 eV. Not all of that is settled.", "The level (+1/−1) takes more than one electron at once, but there the charge 0 lies 0.07 eV higher with its hole self-trapped (and its self-interaction taken out), so near that a negative U isn't shown.", "At a charge of −1, it has 4 N at 2.03 to 2.16 Å, where Al had 4 N at 1.86 to 2.00 Å. At a charge of +1, it has 4 N at 2.03 to 2.13 Å, where Al had 4 N at 1.86 to 2.00 Å, and lies 0.5 Å off the site, and one N atom has moved 0.8 Å off its site. At a charge of +2, with one unpaired electron and 55% of the atoms' spin on one N, it has 4 N at 2.01 to 2.13 Å, where Al had 4 N at 1.86 to 2.00 Å, and lies 0.7 Å off the site, and one N atom has moved 0.9 Å off its site.", "These energies put the crystal 276 meV per atom above its competing phases of other formulas, so it is taken as level with them, which narrows the chemical potentials' range or fixes them.", "The following capture's numbers are only for information, and aren't settled, since one of its two states is never stable. At a charge of 0 the defect can capture an electron from the conduction-band bottom, which frees 2.87 eV. The atoms then move, by 2.1 amu^½ Å in mass-weighted distance, and give 0.70 eV to phonons, so the emission peaks at 2.17 eV. Of that relaxation, 0.17 eV is the correction for the cell's size, mostly for the ions' polarisation beyond it. The motion and its forces are only those within the cell. By the forces that set off that motion, the phonons' mean energy is 63 meV, and so the Huang–Rhys factor is 11. That makes the band 0.50 eV wide at half its height in the cold, and 0.54 eV at 300 K. The two states' parabolas cross 1.7 eV up, which is the classical barrier to capture without light. Any error in HSE06's gap passes into these energies. This capture is at the level (0/−1), 0.84 eV above the valence-band top and 2.87 eV below the conduction-band bottom. That isn't among the levels above, since the state at a charge of 0 misses being stable by 0.07 eV where it comes nearest. In that state the hole traps itself. It is shared by two N, which close from 3.06 to 2.72 Å and hold 37% and 23% of its orbital.", "The levels on the other sites are only for information, and are from r²SCAN's energies in the first supercell, counted from HSE06's valence-band top. On Al1 it costs 0.15 eV less in mid-gap, and has (+1/0) unsettled at 0.52 eV; (0/−1) at 0.78 eV. On Al2 it costs 0.21 eV more in mid-gap, and has (+1/0) unsettled at 0.15 eV; (0/−1) at 0.78 eV.", "At a charge of +2 the last hole lies on the host, is repelled by the defect, and is bound by less than the valence-band top moves from r²SCAN to HSE06, so that charge isn't counted. Whether a charge more positive than +1 is stable isn't known, since that turns on an energy that this method can't give.", "These numbers aren't settled, and are only for information. With the Fermi level at the valence-band top, the formation energy came out at −0.22 eV at a charge of +3 and −0.27 eV at +2. Counted from the valence-band top, the runs put the level (+2/+1) at 0.42 eV.", "With the Fermi level at the valence-band top, the formation energy is 1.14 eV at a charge of 0. By these runs that charge is never stable.", "N₂ is taken as no richer than at 1000 K and 1 bar, and all else is at 0 K. With the Fermi level less than 1.74 eV below the conduction-band bottom its energy is below zero, so it would form until it had pushed the Fermi level back. No growth is in equilibrium with so unstable a crystal. Its own atoms' chemical potentials are on average 0.28 eV higher than those that are used, and one element's may be several times that, which would shift the formation energies, but not the levels.", "This Mg has no valence electron left to give once the defect's charge is −1, so at +1 the further holes are on the host's atoms, some of which may have formed a new bond. Only the nearest neighbours are listed, so longer bonds may be left out. An element's sites are numbered in the order in which the structure lists them. HSE06 often makes so wide a gap too narrow, by a few tenths of an eV or, in the widest, by over 2 eV, so levels may lie further from one edge or both than is given, and one just inside the true gap may be missed. The edges' error also passes into the formation energies of charged states, and of those with a shallow or localised carrier."]}, "run_times": {"this_property": ["Our DFT code, r²SCAN single point (8 atoms, 96 k-points): 4 s on 4 vCPUs (AMD EPYC).", "Our DFT code, HSE06 single point with band energies (8 atoms, 108 k-points, bands at 3 k-points): 39 s on 16 vCPUs (AMD EPYC).", "Our DFT code, r²SCAN single point with band energies (8 atoms, 225 k-points, bands at 4 k-points): 8 s on 4 vCPUs (AMD EPYC).", "Our DFT code, r²SCAN DFPT Γ-point phonons, permittivity and Born charges with their ground state (8 atoms, 96 k-points, further k-points of its own for the field's response): 10 s on 16 vCPUs (AMD EPYC).", "pydefect, finite-size charge corrections, 89 runs: 2 to 5 s each on 4 vCPUs, summing to 3.3 min.", "Its runs, timed or not, include those on the perfect crystal, and any on an element, but not those behind its hull of competing phases."]}}